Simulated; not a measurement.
{"property": "formation energy and charge levels of a defect in a 2D semiconductor or insulator", "host": "monolayer MoSi₂N₄ (MoSi₂N₄ type (α₁))", "formula": "MoSi2N4", "defect": "vanadium (V) on a site of Mo", "symbol": "V_Mo", "series": ["Atoms on a site of Mo, in monolayer MoSi₂N₄, with what is put in changing", "Monolayers with V on the site of a cation, with the host changing"], "method": "Plane-wave PAW DFT in our DFT code, on a free-standing monolayer that repeats only in its plane, with no symmetry and no vibrations. r²SCAN+rVV10 made 61 rough relaxations in a cell of 112 sites at one k-point, from different sites, remade bonds, random moves and net spins, and from the lowest neutral shapes among 120 relaxations in the learned potential PET-MAD and in another. r²SCAN+rVV10 relaxed the lowest few at each charge in the main cell of 252 sites at Γ, and HSE06, which has no dispersion here, relaxed the lowest few of those, and each charge's shape at the next. r²SCAN+rVV10 also tried HSE06's lowest. rev-vdW-DF2 relaxed only r²SCAN+rVV10's lowest, or failing that HSE06's. Each of these three functionals has its own lattice, which is held. Forces were brought under 0.025 eV/Å. The charges from −2 to +2 were tried. The screened hybrid is a single point on HSE06's structure. It is r²SCAN with a share of exact exchange that follows the sheet's calculated screening, from 10% at short range to 100% at long range. Spin–orbit coupling is only in the values that name it, which are single points with any moment along the normal. Each listed charge's lowest state in the main cell was tested by our DFT code's search for lower electronic states. A charged cell is corrected to a lone defect by our own form of the dielectric-slab correction (after Komsa and others, Phys. Rev. X 4, 031044), with r²SCAN+rVV10's static polarisabilities and the far atoms' potentials.", "lab_check_and_known_error": "This kind missed its lab check for levels, sites and ionisation energies, and passed it for the type of doping. The levels were measured by tunnelling in Mo and W dichalcogenides on substrates, while these sheets are free, and are themselves uncertain by 0.1 to 0.35 eV. With spin–orbit shifts added, HSE06's one-electron levels missed 21 measured depths by 0.30 eV on average (14% of the gap, against a mark of 10%), mostly by being shallower, and ordered 87% of clearly different pairs rightly. Its charge transition levels missed 12 by 0.29 eV (15%), the screened hybrid's by 0.27 (14%), and both ordered only 55% rightly. HSE06 had the measured type of doping in 24 of 26 cases, and the site, shape or spin in 10 of 14, some of them measured on thicker crystals, and two hosts' ionisation energies missed by 3% on average. Before doubtful measurements were set aside those were 25 of 29, 10 of 15 and, for three hosts, 6%. No formation energy was checked against a measurement. In r²SCAN+rVV10, and mostly in Mo and W dichalcogenides, a cell about twice as large moved formation energies and levels by 0.02 eV on average (under 1% of the mean energy or gap), though a shallow carrier's can move by 0.2. In that functional VASP repeated 49 formation energies to 0.02 eV on average (0.7% of their mean size), and 99 levels to under 0.01 eV (0.3% of the gap). In 59 cases from across this kind, a search with three times the starts found an HSE06 state that was over 0.1 eV lower (4% of a typical gap) at 10 of 195 charges, by up to 0.85 eV, though at none in a Mo or W dichalcogenide.", "definitions": "A defect counts as named while its guests stay near their sites and no other atom leaves its own by most of a bond. Other defects of the same atoms, such as swaps, weren't searched in full. Charge transition levels are thermodynamic, between the lowest shapes and spins found at each charge, and include the weakly screened energy of charging a sheet in vacuum. Of the band gaps, only the screened hybrid's and G₀W₀'s have that energy too, so a level just beyond another method's edge (a negative depth) can be inside a free sheet's gap. The screened hybrid's depths can be a few tenths of an eV too large, as its gap is mostly wider than G₀W₀'s and lacks spin–orbit coupling. A substrate or a dielectric would narrow the gap, and make donors and acceptors shallower. A carrier spreads over the cell if its mean weight on the outer half of the atoms is over 60% of that on all. A charge that is only such a carrier isn't counted, and a method that doesn't hold a charge has no value for its levels. A defect that is positive at mid-gap acts as a donor, and one that is negative as an acceptor, while a neutral one may still be a deep trap. There two charges are given where a level lies within 0.1 eV, and a neutral defect's spread carrier counts as given up. The screening length is 2π times the in-plane polarisability. One-electron levels are Kohn–Sham eigenvalues above that method's valence band, aligned by the far atoms with no charge correction. They're among the ten bands on either side of the last filled one, less those that spread over the cell. Without spin or spin–orbit coupling each holds two electrons. HSE06's solid reservoirs have r²SCAN+rVV10's cells, which are scaled to its own minimum unless they hold layers, chains or molecules. In a limit that is rich in one of the host's elements, the monolayer sets the other's, and no further compound is considered. A method in which the monolayer is unstable against its elements has no such limits. Heights count from the bent sheet, and nearest atoms are in Å from the defect's middle, with z along the normal. Moments are Hirshfeld's. A small v is a vacancy.", "notes": ["HSE06 suits metals poorly, so its formation energies that rest on metallic vanadium are less sure, though the levels don't rest on that. In HSE06, r²SCAN+rVV10 and rev-vdW-DF2 that metal has a cohesion of about 3.5, 4.9 and 5.6 eV an atom.", "At the charge +2, r²SCAN+rVV10 didn't hold a further hole at the defect.", "At the charge -2, r²SCAN+rVV10 didn't hold a further electron at the defect.", "In the screened hybrid the charge +1 is stable over less than 0.15 eV, which is within the method's error."], "host_values": {"lattice_constants_Å": {"HSE06": [2.883], "r²SCAN+rVV10": [2.89], "rev-vdW-DF2": [2.903]}, "bonds_in_HSE06_Å": {"Si–N": [1.73, 1.74], "Mo–N": [2.07]}, "band_gap_eV": {"HSE06": 2.28, "screened hybrid": 2.85, "r²SCAN+rVV10": 1.9, "rev-vdW-DF2": 1.77, "r²SCAN+rVV10 with spin–orbit coupling": 1.9, "G₀W₀ from r²SCAN, on HSE06's structure": 2.65}, "valence_band_from_the_vacuum_eV": {"HSE06": -5.79, "screened hybrid": -6.03, "r²SCAN+rVV10": -5.47, "rev-vdW-DF2": -5.58, "r²SCAN+rVV10 with spin–orbit coupling": -5.47}, "static_screening_length_in_r²SCAN+rVV10_Å": 49.4, "formation_energy_eV_per_formula_unit": {"HSE06": -7.01, "r²SCAN+rVV10": -7.9, "rev-vdW-DF2": -7.17}}, "formation_energy_when_neutral_eV": {"from non-magnetic bcc V and bcc Mo": {"HSE06": -0.05, "r²SCAN+rVV10": -0.08, "rev-vdW-DF2": -0.01}}, "charge_with_the_Fermi_level_at_mid_gap": {"HSE06": "-1", "screened hybrid": "-1", "r²SCAN+rVV10": "-1", "rev-vdW-DF2": "-1"}, "charges_stable_within_the_gap": {"HSE06": [0, -1], "screened hybrid": [1, 0, -1]}, "charge_transition_levels": [{"transition": "(+1/0)", "caution": "Some of these results are doubtful; see the notes after them.", "from_the_vacuum_eV": {"HSE06": -6.08, "screened hybrid": -5.96}, "above_the_valence_band_eV": {"HSE06": -0.29, "screened hybrid": 0.07}, "below_the_conduction_band_eV": {"HSE06": 2.57, "screened hybrid": 2.78}, "notes_on_the_results": {"caution": ["The defect overlaps its images, so this value depends on the cell's size. At the charge +1 the carrier is lower when spread over the cell in HSE06, where a higher state that holds it is counted."]}}, {"transition": "(0/-1)", "from_the_vacuum_eV": {"HSE06": -5.07, "screened hybrid": -5.03, "r²SCAN+rVV10": -4.95, "rev-vdW-DF2": -5.09, "r²SCAN+rVV10 with spin–orbit coupling": -4.95}, "above_the_valence_band_eV": {"HSE06": 0.73, "screened hybrid": 1.0, "r²SCAN+rVV10": 0.52, "rev-vdW-DF2": 0.49, "r²SCAN+rVV10 with spin–orbit coupling": 0.52}, "below_the_conduction_band_eV": {"HSE06": 1.55, "screened hybrid": 1.85, "r²SCAN+rVV10": 1.38, "rev-vdW-DF2": 1.28, "r²SCAN+rVV10 with spin–orbit coupling": 1.38}}], "agreement_of_the_methods": "HSE06, r²SCAN+rVV10 and rev-vdW-DF2 all put the formation energy from the elements within 0.15 eV of zero. HSE06, screened hybrid, r²SCAN+rVV10 and rev-vdW-DF2 agree on its charge at mid-gap. From the vacuum, the 2 functionals' (+1/0) levels span 0.12 eV, or 5% of HSE06's gap. From the vacuum, the 4 functionals' (0/-1) levels span 0.14 eV, or 6% of HSE06's gap.", "states": [{"charge": 1, "method": "HSE06", "net_spin_μB": 0, "structure": "One V lies on a site of Mo, with 6 N at 2.02 Å and 6 Mo at 2.88 Å.", "one_electron_levels_in_the_gap_eV": {"HSE06": ["0.27: empty, 50% on Mo, 32% on N, 11% on V, 7% on Si"]}, "charge_correction_eV": 1.05, "nearest_atoms": ["V 0.00 0.00 0.00", "N 0.00 1.63 1.20", "N 0.00 1.63 -1.20", "N 1.41 -0.82 1.20", "N 1.41 -0.82 -1.20", "N -1.41 -0.82 1.20", "N -1.41 -0.82 -1.20", "Mo -1.43 2.49 0.00", "Mo 1.44 -2.49 0.00", "Mo 2.88 0.00 0.00", "Mo 1.43 2.49 0.00", "Mo -2.88 0.00 0.00", "Mo -1.44 -2.49 0.00"]}, {"charge": 0, "method": "HSE06", "net_spin_μB": 1, "structure": "One V lies on a site of Mo, with 6 N at 2.04 Å and 6 Mo at 2.88 Å.", "largest_moments_μB": ["V 0.63"], "Bader_charges_e": ["V +1.76"], "one_electron_levels_in_the_gap_eV": {"HSE06": ["2.09: up, empty, 62% on Mo, 23% on N, 14% on V", "0.67: down, empty, 47% on Mo, 32% on N, 15% on V, 6% on Si"], "r²SCAN+rVV10 with spin–orbit coupling": ["0.22: empty"]}, "nearest_atoms": ["V 0.00 0.00 0.00", "N 0.00 1.65 1.20", "N 0.00 1.65 -1.20", "N -1.43 -0.82 1.20", "N -1.43 -0.82 -1.20", "N 1.43 -0.82 1.20", "N 1.43 -0.82 -1.20", "Mo -1.43 2.50 0.00", "Mo 1.45 -2.49 0.00", "Mo 2.88 -0.01 0.00", "Mo 1.43 2.50 0.00", "Mo -2.88 -0.01 0.00", "Mo -1.45 -2.49 0.00"]}, {"charge": -1, "method": "HSE06", "net_spin_μB": 0, "structure": "One V lies on a site of Mo, with 6 N at 2.03 Å and 6 Mo at 2.87 Å.", "Bader_charges_e": ["V +1.76"], "one_electron_levels_in_the_gap_eV": {"HSE06": ["0.18: filled, 50% on Mo, 32% on N, 11% on V, 7% on Si"], "r²SCAN+rVV10 with spin–orbit coupling": ["0.19 (×2): filled"]}, "charge_correction_eV": 1.1, "nearest_atoms": ["V 0.00 0.00 0.00", "N 0.00 1.63 1.21", "N 0.00 1.63 -1.21", "N 1.41 -0.81 1.21", "N 1.41 -0.81 -1.21", "N -1.41 -0.81 1.21", "N -1.41 -0.81 -1.21", "Mo -1.44 2.48 0.00", "Mo 1.43 -2.48 0.00", "Mo 2.87 0.00 0.00", "Mo 1.44 2.48 0.00", "Mo -1.43 -2.48 0.00", "Mo -2.87 0.00 0.00"]}], "run_times": ["r²SCAN+rVV10 single point in our DFT code (112 atoms): 21 s on 4 vCPUs (AMD EPYC).", "r²SCAN+rVV10 rough relaxations of the search, up to eight in turn, in our DFT code, 14 runs (112 atoms): 66 to 2,230 s each on 4 vCPUs (AMD EPYC 9755).", "relaxations with a learned potential, and not DFT (112 atoms): 4 s on one shared H100.", "relaxations with the learned potential PET-MAD, and not DFT (112 atoms): 197 s on 16 vCPUs (AMD EPYC).", "r²SCAN+rVV10 single point in our DFT code, 4 runs (252 atoms): 46 to 192 s each on 16 vCPUs (AMD EPYC, AMD EPYC 9755, Intel Xeon Platinum 8375C).", "r²SCAN+rVV10 relaxation in our DFT code, 7 runs (252 atoms): 120 to 516 s each on 16 vCPUs (AMD EPYC 9755, Intel Xeon 6975P-C).", "HSE06 single point in our DFT code (252 atoms): 15 s on one H200.", "HSE06 relaxation in our DFT code, 3 runs (252 atoms): 15 to 50 s each on one H100.", "HSE06 search for a lower electronic state in our DFT code, 3 runs (252 atoms): 66 to 107 s each on one H100.", "screened hybrid single point in our DFT code (252 atoms): 31 s on one H200.", "screened hybrid single point with a search for a lower electronic state in our DFT code, 3 runs (252 atoms): 55 to 131 s each on one H100.", "rev-vdW-DF2 single point in our DFT code (252 atoms): 52 s on 16 vCPUs (AMD EPYC).", "rev-vdW-DF2 relaxation with a search for a lower electronic state in our DFT code, 3 runs (252 atoms): 141 to 448 s each on 16 vCPUs (AMD EPYC 9755, Intel Xeon 6975P-C).", "r²SCAN+rVV10 search for a lower electronic state in our DFT code, 2 runs (252 atoms): 638 to 879 s each on 16 vCPUs (AMD EPYC 9755, Intel Xeon 6975P-C).", "r²SCAN+rVV10 spin–orbit single point in our DFT code (252 atoms): 25 s on one H200.", "r²SCAN+rVV10 spin–orbit single point with a search for a lower electronic state in our DFT code, 2 runs (252 atoms): 27 to 49 s each on one H100."]}